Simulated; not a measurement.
{"formula": "La2Ir3CuSb4", "space_group": "P-4m2", "property": "Mössbauer parameters", "of": {"nucleus": "193Ir"}, "method": {"name": "r²SCAN", "program": "dft", "known_error": "These runs use's own PAW data, which differ from the ground state's."}, "notes": ["Spin–orbit coupling is left out, which can move the gradients at and beside Ir and Sb. In our tests it moved some heavy elements' by next to nothing, and Bi's in Bi₂Se₃ by over half."], "values": {"sites": {"Ir1": {"isomer_shift_mm_per_s": -0.88, "quadrupole_splitting_mm_per_s": -1.45, "Vzz_1e21_V_per_m2": -9.39, "asymmetry": 0, "Vzz_axis": "along c"}, "Ir2": {"isomer_shift_mm_per_s": -0.01, "quadrupole_splitting_mm_per_s": -1.2, "Vzz_1e21_V_per_m2": -7.72, "asymmetry": 0.22, "Vzz_axis": "along c (towards a neighbouring Sb)"}}, "mean_isomer_shift_mm_per_s": -0.3}, "structure": {"cell": {"a": 4.599, "c": 10.384}, "sites": [["La", "2g", 0, 0.5, 0.2438], ["Ir", "1a", 0, 0, 0], ["Ir", "2g", 0, 0.5, 0.6199], ["Cu", "1b", 0.5, 0.5, 0], ["Sb", "1c", 0.5, 0.5, 0.5], ["Sb", "1d", 0, 0, 0.5], ["Sb", "2g", 0, 0.5, 0.8713]], "relaxed_in": "r²SCAN", "starting_structure": "a calculated one from the Alexandria database"}, "ground_state": {"method": "r²SCAN", "program": "dft", "energy_above_hull_meV_per_atom": 39, "magnetic_order": "none"}, "notes_on_the_results": {"notes": ["The parameters are for atoms at rest. Velocities are for the γ ray of 73 keV. The splitting has the sign of eQVzz, for the ground level's tabulated quadrupole moment Q of +751 mb (Stone, IAEA, INDC(NDS)-0833, 2021). A site's number counts its element's sites in the structure's order.", "By Löwdin's projections in the DFT code, Ir1's d orbitals hold 8.31 electrons, and dxy + dx²−y² − (dxz + dyz)/2 − dz² is +0.01, with z along the axis of Vzz; Ir2's d orbitals hold 8.25 electrons, and dxy + dx²−y² − (dxz + dyz)/2 − dz² is −0.13, with z along the axis of Vzz. These counts move charge from anions to cations, so they compare only between sites with like neighbours, and to about 0.03 electron. A positive imbalance makes Vzz more positive, but uneven p orbitals, which aren't counted, often outweigh it.", "The isomer shift is against Ir metal, from the density at the nucleus by a straight line that is fitted to the measured shifts of 7 sites. So few sites make the known error itself unsure, and five of them are complex ions, which we calculated in salts of our own choice."]}, "run_times": {"this_property": ["r²SCAN single point with electric field gradients (10 atoms, 1,800 k-points): 4.0 min on 4 vCPUs (Intel Xeon).", "r²SCAN single point with electric field gradients on a coarser k-mesh as a check (10 atoms, 864 k-points): 2.2 min on 4 vCPUs (Intel Xeon).", "r²SCAN single point (10 atoms, 384 k-points): 43 s on 4 vCPUs (AMD EPYC).", "Together these used 28 vCPU-minutes."]}}